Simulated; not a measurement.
{"formula": "YIr2GaB", "space_group": "Cmcm", "property": "plasma frequency and Fermi velocity", "method": {"name": "r²SCAN", "program": "The DFT code and BoltzTraP2 26.3.1", "known_error": "In our tests on 28 metals, its plasma frequencies missed the measured ones by 13% in the median and were mostly too high, most of all in the magnets Fe and FeSn, at 1.7 and 2.6 times the measured."}, "notes": ["BoltzTraP2 interpolated the bands from 1463 irreducible k-points. The sums over the Fermi surface are at 300 K, without spin–orbit coupling. The plasma frequency is Drude's, unscreened. All electrons are taken to have one mean free path λ, which isn't calculated. Correlations that make electrons heavier are left out."], "values": {"plasma_frequency_eV": 3.61, "rms_fermi_velocity_1e5_m_per_s": 4.73, "resistivity_times_mean_free_path_1e-16_ohm_m2": 19.1, "lowest_plasma_frequency_eV": 2.92, "highest_plasma_frequency_eV": 4.02, "resistivity_times_mean_free_path_along_best_axis_1e-16_ohm_m2": 14.8, "resistivity_times_mean_free_path_along_worst_axis_1e-16_ohm_m2": 28.4}, "structure": {"cell": {"a": 3.987, "b": 11.167, "c": 7.318}, "sites": [["Y", "4c", 0, 0.4506, 0.25], ["Ir", "8f", 0, 0.1654, 0.0604], ["Ga", "4c", 0, 0.7333, 0.25], ["B", "4a", 0, 0, 0]], "relaxed_in": "r²SCAN", "starting_structure": "a calculated one from the Alexandria database"}, "ground_state": {"method": "r²SCAN", "program": "dft", "energy_above_hull_meV_per_atom": 61, "magnetic_order": "none"}, "notes_on_the_results": {"notes": ["The plasma frequency is 4.02 eV along c, 3.80 along a and 2.92 along b, with a root mean square of 3.61. On their own k-mesh, these sums have 0.36 states per eV and atom at the Fermi level.", "The resistivity times λ is 14.8 × 10⁻¹⁶ Ω m² along c, 18.2 along a and 28.4 along b, with a harmonic mean of 19.1."]}, "run_times": {"this_property": ["r²SCAN single point with band energies, 7 runs (10 atoms, 300 k-points): from 8 s (bands at 102 k-points) to 50 s (bands at 1,463 k-points) on 16 vCPUs, summing to 2.3 min.", "BoltzTraP2, band interpolation and Boltzmann transport, 4 runs (10 atoms, 5 bands): from 4 s (102 irreducible k-points) to 10 s (1,463 irreducible k-points) on 4 vCPUs (AMD EPYC), summing to 23 s.", "Together these used 38 vCPU-minutes."]}}